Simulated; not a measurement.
{"material": "amorphous Hf₆₅Zr₃₅ oxynitride with 39% N", "family": "amorphous high-κ oxides", "design": {"base": "Hf", "second": "Zr", "second_percent": 35, "third": null, "third_percent": 0, "fourth": null, "fourth_percent": 0, "nitrogen": 39}, "nominal_atomic_percent": {"Hf": 24.31, "N": 24.41, "O": 38.18, "Zr": 13.09}, "method": "The learned potential PET-MAD-S 1.6 cooled 6 melts of about 98 atoms (starting temperature 4400 to 4500 K) at 98 to 290 K/ps, with its pressure corrected to DFT's, to 45% of their starting temperature, and then to 300 K in a few ps. r²SCAN+rVV10 then relaxed each glass's atoms and volume at 0 K. Springs kept the hot anions from pairing. So fast a quench leaves more disorder than a real glass has, and the composition may really crystallise or unmix. VASP then calculated the cells in r²SCAN+rVV10 at one k-point, without spin. A cell counts as relaxed if no force is over 0.15 eV/Å. A learned potential proposes how the ions follow a strain or a field, and directions in which it slides are pinned. That can leave one cell's modulus a fifth too high. The moduli are Voigt's averages, an upper bound. Neighbours are counted within 1.32 times the cation's usual distance to its three nearest anions, and their means are over the cations. The mean bond length averages each kind of bond's median. The formation energy is from the elements' crystals and molecules, whose runs had their own cutoff and k-meshes, with no correction. The electrons' responses are plain r²SCAN's. The spectrum is of independent electrons on a finer mesh, with the empty bands raised by HSE06's shift. Tauc's line is fitted where α is 30,000 to 200,000 per cm, and no gap is given where it ends well below the cells' lowest transitions. The index is at 633 nm, from ε∞ in a finite field, with that spectrum's dispersion.", "check_against_measurements": {"summary": "Against measurements on dense films and bulk glasses of oxides and oxynitrides, this method's mean error, and its root-mean-square error in a change, were: density 1% low and 5% (45 cases); Young's modulus 18% low and 21% (29 cases); index 1% high and 3% (34 cases); dielectric constant κ 3% low and 37% (76 cases); Tauc gap 13% low and 23% (31 cases, and 1 with no value). Over amorphous materials of all sorts, they were 1% high and 2% for 50 bond lengths, and 1% high and 13% for 53 coordination numbers. No formation energy or thermal conductivity was compared.", "properties": {"density": {"bar": "met", "least_change_taken_as_resolved": "12%"}, "Young's modulus": {"bar": "missed, with an error in a change of 21% (23% among films), against a bar of 11% and 64% for predicting no change", "least_change_taken_as_resolved": "26%"}, "refractive index": {"bar": "missed, with an error in a change of 4.1% among films, against a bar of 3.5% and 19% for predicting no change", "least_change_taken_as_resolved": "7%"}, "dielectric constant κ": {"bar": "missed, with an error in a change of 37% (45% among films), against a bar of 15% and 90% for predicting no change", "least_change_taken_as_resolved": "57%"}, "Tauc gap": {"bar": "missed, with an error in a change of 23%, against a bar of 9% and 39% for predicting no change", "least_change_taken_as_resolved": "26%"}, "mean bond length": {"bar": "missed, with an error in a change of 2.7% among films, against a bar of 2% and 22% for predicting no change", "least_change_taken_as_resolved": "4%"}, "mean coordination number": {"bar": "missed, with an error in a change of 13% (15% among films), against a bar of 10% and 69% for predicting no change", "least_change_taken_as_resolved": "17%"}}}, "known_limit": "In the comparison with measurements, five of nine films with much La or Zr had a calculated κ of 1.6 to 1.8 times the measured one, though two of LaLuO₃ had a third too little. So a rise in κ that comes from adding either may not be real.", "density_g_per_cm3": {"mean": 8.368, "standard_error": 0.062, "cells": 6}, "youngs_modulus_gpa": {"mean": 161.307, "standard_error": 6.602, "cells": 6}, "refractive_index": {"mean": 2.451, "standard_error": 0.005, "cells": 4}, "static_dielectric_constant": {"mean": 24.948, "standard_error": 0.432, "cells": 4}, "tauc_gap_ev": {"mean": 3.245, "standard_error": 0.043, "cells": 4}, "mean_coordination": {"mean": 5.986, "standard_error": 0.07, "cells": 6}, "mean_bond_length_angstrom": {"mean": 2.137, "standard_error": 0.006, "cells": 6}, "formation_energy_ev_per_atom": {"mean": -2.88, "standard_error": 0.007, "cells": 6}, "reuss_lower_bound_on_youngs_modulus_gpa": 135.795, "neighbours": {"Hf": {"N": {"number": 2.611, "median_distance_angstrom": 2.14}, "O": {"number": 3.368, "median_distance_angstrom": 2.12}}, "N": {"Hf": {"number": 2.611, "median_distance_angstrom": 2.14}, "Zr": {"number": 1.326, "median_distance_angstrom": 2.152}}, "O": {"Hf": {"number": 2.146, "median_distance_angstrom": 2.12}, "Zr": {"number": 1.199, "median_distance_angstrom": 2.154}}, "Zr": {"N": {"number": 2.481, "median_distance_angstrom": 2.152}, "O": {"number": 3.519, "median_distance_angstrom": 2.154}}}, "spectrum": {"note": "Near and below the gap it includes the defect states that so fast a quench leaves.", "photon_energy_ev": [2.2, 2.7, 3.2, 3.7, 4.2, 4.7, 5.2, 5.7, 6.2], "epsilon_2": [0.0, 0.0, 0.013, 0.404, 1.428, 2.949, 4.147, 4.989, 5.661]}, "notes_on_the_results": {"remarks": ["2 of the 6 melts showed Bragg peaks at first, and ended amorphous only when cooled again, faster.", "HSE06's highest filled and lowest empty levels at Γ, which may be a defect's, lie 3.32, 3.61, 3.36, 3.36 eV apart in the cells. It puts the six levels on each side of the gap 0.82 eV further apart, on average, than r²SCAN does.", "Tauc's line is fitted to the cells' mean r²SCAN spectrum of independent electrons, raised by that much, where α is 30,000 to 200,000 cm⁻¹. α first reaches 10,000 cm⁻¹ at 3.45 eV and 100,000 cm⁻¹ at 4.20 eV.", "The cells' own indices are 2.453, 2.441, 2.465, 2.445, and those cells' mean density is 8.429 g/cm³."]}, "run_times": ["melt and quench on the learned potential PET-MAD-S 1.6 (with VASP's single points, to correct its pressure), 6 runs (96 to 99 atoms): 5,816 to 9,244 s each on 4 vCPUs (AMD EPYC).", "r²SCAN+rVV10 relaxation in VASP, 6 runs (96 to 99 atoms): 482 to 1,111 s each on 16 vCPUs (AMD EPYC).", "r²SCAN response to a field in VASP, 4 runs (99 atoms): 1,051 to 2,185 s each on 16 vCPUs (AMD EPYC, Intel Xeon).", "r²SCAN+rVV10 force constants in VASP, 4 runs (99 atoms): 719 to 948 s each on 16 vCPUs (AMD EPYC, Intel Xeon).", "r²SCAN+rVV10 elastic constants in VASP, 6 runs (96 to 99 atoms): 870 to 1,557 s each on 16 vCPUs (AMD EPYC, Intel Xeon).", "HSE06 levels in VASP, 4 runs (99 atoms): 252 to 397 s each on 16 vCPUs (AMD EPYC, Intel Xeon).", "r²SCAN optical spectrum in VASP, 4 runs (99 atoms): 683 to 899 s each on 16 vCPUs (AMD EPYC, Intel Xeon)."]}